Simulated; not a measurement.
{"formula": "Cs6AlS4", "space_group": "P6_3mc", "property": "relaxed structure and formation energy", "method": {"name": "r²SCAN+rVV10", "program": "dft", "known_error": "On compounds with a large volume per atom in our tests, it missed measured formation enthalpies by 0.06 eV per atom and volumes by 1.7% on average. Its competing phases and elements may have used any of our builds. Put on one zero, their energies agreed within 0.13 meV per atom in nine of ten, but about one magnetic run in fifty ended in another state."}, "notes": ["A learned potential took the relaxation's first steps, and DFT finished it. No distortion of lower symmetry was looked for, except any that an order of spins or orbitals brings, so the crystal may be unstable against one.", "A label such as Cs1 counts that element's sites, in the structure's order.", "The formation energy is relative to bcc Cs, fcc Al and orthorhombic S₈.", "Our list of phases has no other structure of this formula, so none was compared.", "Its gap is called direct or indirect in the zone of the magnetic cell, which is twice as large as the crystal's primitive cell and folds its bands.", "r²SCAN+rVV10 can choose the wrong magnetic order, or give one to a crystal that really has none."], "structure": {"cell": {"a": 10.669, "c": 8.257}, "sites": [["Cs", "6c", 0.1366, 0.8634, 0], ["Cs", "6c", 0.4675, 0.5325, 0.3009], ["Al", "2b", "1/3", "2/3", 0.7009], ["S", "2b", "1/3", "2/3", 0.98], ["S", "6c", 0.2158, 0.7842, 0.6121]], "relaxed_in": "r²SCAN+rVV10", "before_relaxation": {"source": "a calculated one from the Alexandria database", "space_group": "P6_3mc", "cell": {"a": 10.953, "c": 8.42}, "sites": [["Cs", "6c", 0.1378, 0.8622, 0], ["Cs", "6c", 0.4679, 0.5321, 0.3134], ["Al", "2b", "1/3", "2/3", 0.7114], ["S", "2b", "1/3", "2/3", 0.9883], ["S", "6c", 0.2176, 0.7824, 0.6224]]}}, "values": {"formation_energy_eV_per_atom": -1.342, "energy_above_hull_meV_per_atom": 2, "cohesive_energy_eV_per_atom": 3.23, "band_gap_eV": 0.78, "gap_is_direct": false, "least_direct_gap_eV": 0.81, "density_g_per_cm3": 3.89, "volume_Å3_per_atom": 37.0, "magnetic_order": "antiferromagnetic", "kind_of_order_is_decided_in_this_method": true, "net_moment_μB_per_formula_unit": 0.0, "dimensions_of_bonding": 3, "is_polar": true, "nearest_neighbours_Å": {"Al–S": 2.29, "Cs–S": 3.48}, "neighbours": {"Cs1": "4 S (1 at 3.52, 2 at 3.61 and 1 at 3.64 Å) [CsS₄, with angles of 63, 99, 107 and 146°]", "Cs2": "6 S at 3.48 to 3.97 Å and 1 Al at 3.77 Å", "Al": "4 S (3 at 2.29 and 1 at 2.30 Å) [AlS₄ tetrahedron]", "S1": "1 Al at 2.30 Å and 9 Cs (3 at 3.63, 3 at 3.64 and 3 at 3.97 Å)", "S2": "1 Al at 2.29 Å and 7 Cs at 3.48 to 3.61 Å"}, "lowest_mixture_of_other_formulas": [{"formula": "Cs2S", "space_group": "Pnma", "share_of_atoms": 0.545, "formation_energy_eV_per_atom": -1.279, "structure_is_from": "the Materials Project"}, {"formula": "Cs3AlS3", "space_group": "P2_1/c", "share_of_atoms": 0.424, "formation_energy_eV_per_atom": -1.524, "structure_is_by_analogy": true}, {"formula": "Al", "share_of_atoms": 0.03}], "energy_above_that_mixture_meV_per_atom": 2}, "notes_on_the_results": {"notes": ["The hull is built from a list of measured and predicted phases of these elements, in the same method. Most of those were relaxed by a learned potential and then loosely by DFT, which in a few left the potential's cell as it was. Unlike the crystal, the competing phases and elements weren't searched for opposed orders of spins that no one atom holds, which could lower some of them.", "The relaxed crystal is itself among the listed phases, one from Alexandria.", "Each spin is spread over several atoms or lies between them. The spin density's absolute value adds up to 0.82 μB per formula unit, and the moments within atomic spheres, without their signs, to 0.03. The state that counts as parallel spins has a net moment of 0.99 μB per formula unit."]}, "run_times": {"relaxation_and_ground_state": ["The learned potential PET-MAD, first guess at the structure, which DFT may not use (22 atoms): 13 s on 4 vCPUs (AMD EPYC).", "r²SCAN+rVV10 single point, 11 runs: from 12 s (22 atoms, 80 k-points, light settings) to 49 s (22 atoms, 80 k-points, spin-polarised, light settings) on 16 vCPUs, summing to 5.2 min.", "r²SCAN+rVV10 relaxation, 4 runs (22 atoms): from 32 s (150 k-points, 2 steps) to 96 s (80 k-points, spin-polarised, 6 steps) on 16 vCPUs (Intel Xeon), summing to 3.7 min.", "r²SCAN+rVV10 single point, 13 runs (spin-polarised): from 56 s (22 atoms, 4×4×4 k-mesh, light settings) to 14 min (22 atoms, 150 k-points) on 4 vCPUs (Intel Xeon), summing to 42 min.", "r²SCAN+rVV10 single point, 4 runs (44 atoms, spin-polarised): from 37 s (32 k-points, light settings) to 2.1 min (108 k-points) on 16 vCPUs (Intel Xeon), summing to 6.3 min.", "r²SCAN+rVV10 relaxation (44 atoms, 108 k-points, spin-polarised, 5 steps): 4.0 min on 16 vCPUs (Intel Xeon).", "r²SCAN+rVV10 single point with band energies, 3 runs (44 atoms, 108 k-points, spin-polarised): from 3.0 min (bands at 27 k-points) to 15 min (bands at 81 k-points) on 16 vCPUs (Intel Xeon), summing to 27 min.", "Together these used 15 vCPU-hours."]}}